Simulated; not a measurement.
{"formula": "AlMoSbO6", "space_group": "P-31c", "property": "refractive index and optical absorption", "method": {"name": "r²SCAN by independent particles, moved to HSE06's gap, without excitons, local fields, phonons or spin–orbit coupling", "program": "dft", "known_error": "We have no test on magnets, and in our tests on 54 other crystals with direct gaps over 1.2 eV, it missed the refractive index measured below the gap by 3% on average."}, "notes": ["Spin–orbit coupling, which is left out, may change the gap and this spectrum.", "The onsets share the error of HSE06's gap. In our one test on a magnet of a 4d or 5d metal HSE06's gap was about 2 eV wider than the measured one, and in 44 magnetic insulators of 3d metals it missed by 0.7 eV on average.", "The remaining notes are on the crystal's structure and ground state.", "r²SCAN can choose the wrong magnetic order, or give one to a crystal that really has none."], "caution": "Some of these results are doubtful; see the notes after them.", "values": {"refractive_index_at_long_wavelengths": 2.17, "electronic_permittivity": 4.72, "refractive_index_at_589_nm": 2.33, "refractive_index_at_589_nm_by_polarisation": {"across c": 2.34, "along c": 2.29}, "birefringence_at_long_wavelengths": 0.038, "birefringence_at_589_nm": 0.104, "abbe_number": null, "onset_of_direct_absorption_at_1_per_μm_eV": 2.0, "onset_above_band_gap_eV": 0.08, "onset_of_direct_absorption_at_10_per_μm_eV": 3.35, "direct_absorption_at_589_nm_per_μm": 2.5, "efficiency_of_an_ideal_solar_cell_0.5_μm_thick_by_direct_absorption_percent": 17.0}, "structure": {"cell": {"a": 4.972, "c": 8.845}, "sites": [["Al", "2c", "1/3", "2/3", 0.25], ["Mo", "2b", 0, 0, 0], ["Sb", "2d", "2/3", "1/3", 0.25], ["O", "12i", 0.0131, 0.3458, 0.1324]], "relaxed_in": "r²SCAN", "starting_structure": "a calculated one from the Alexandria database"}, "ground_state": {"method": "r²SCAN", "program": "dft", "energy_above_hull_meV_per_atom": 127, "magnetic_order": "antiferromagnetic"}, "notes_on_the_results": {"notes": ["Every transition is moved up by 1.36 eV, which makes the least direct gap 1.95 eV, as in HSE06. The band gap in HSE06 is 1.91 eV, and without phonons nothing is absorbed between the two.", "The transition across r²SCAN's least direct gap is forbidden or nearly so: its Kane energy 2|p|²/m is under 0.01 eV. No transition at that point up to 3.0 eV higher has a mean Kane energy of 1 eV.", "The polarisations' onsets lie close together: their spread, from where one reaches 1 per μm to where all do, is 0.04 eV.", "Up to 9 eV, the mean ε₂, smoothed by 0.1 eV, has peaks of 0.60 at 2.3 eV, 2.2 at 3.7 eV, 3.1 at 5.8 eV and 4.7 at 8.6 eV.", "Light of 589 nm lies above the direct gap, so the index there is the real part of a complex one, which we haven't tested and which can change fast with the wavelength. The mean index doesn't rise from 656 nm to 486, where it is 2.30 and 2.24, so it has no Abbe number.", "Sunlight (AM1.5G) offers 16.6 mA/cm² above the band gap of 1.91 eV, of which a film 500 nm thick on a mirror, with no reflection at its front, absorbs 11.5. With only the radiative loss of a perfect absorber with that gap, a film's efficiency would be 17.0%. That is as uncertain as the absorption near the edge.", "The shift exceeds the gap that it corrects, so the strength of the absorption near the edge is uncertain. Where that absorption is strong, the index is uncertain too, even at long wavelengths. In a magnet one shift for all transitions is crude, and those within an ion's own shell, which colour many such crystals, are missing. If p, d or f levels of Sb form a band edge, spin–orbit coupling mixes them, which can brighten a weak or forbidden transition, though not one that parity forbids.", "The order of its spins splits polarisations that the given structure makes alike, so the spread of the onsets is unsure, and the birefringence may owe something to that order.", "HSE06 can hold up moments and open a false gap in a compound of a 4d or 5d metal that is really a metal, as many ruthenates and molybdates are.", "The remaining notes are on the crystal's structure and ground state.", "In rougher runs, whose k-points may differ, another magnetic order lies only 3.1 meV per Mo above the one that is given, and has a gap in r²SCAN that is about 0.3 eV narrower.", "Without a U, the gap in r²SCAN of a compound with moments on an open d shell can be several times too narrow."]}, "run_times": {"this_property": ["HSE06 single point with band energies (72 atoms, 8 k-points, bands at 8 k-points, spin-polarised): 4.0 min on 32 vCPUs (AMD EPYC).", "r²SCAN single point with independent-particle optics (72 atoms, 96 k-points, 24-point k-mesh for the optics, 491 bands, k·p interpolation between the k-points, spin-polarised): 4.5 min on 16 vCPUs (AMD EPYC).", "r²SCAN single point with independent-particle optics (72 atoms, 96 k-points, 1 k-point for the optics, 127 empty bands, spin-polarised): 5.5 min on 16 vCPUs (AMD EPYC).", "Together these used 4.8 vCPU-hours."]}}